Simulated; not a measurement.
{"formula": "NaTlIn2Cl4", "space_group": "P2/m", "property": "Bader charges", "method": {"name": "r²SCAN+rVV10, with Bader's analysis of the density", "program": "our DFT code", "known_error": "In our tests on over 100 crystals, our DFT code's and VASP's mean charges of an element differed by 0.01 e in the median, and by about 0.3 e at most, in perchlorates, where our DFT code's match a calculation with all the electrons."}, "notes": ["A Bader charge is not an oxidation state: in a salt it's usually smaller, and in an alloy it also counts how the atoms share the space.", "Our own script averages the atoms' charges, and gives any maximum of the density on a bond between two like atoms of a non-metal or metalloid to those atoms.", "The values leave out spin–orbit coupling.", "The remaining notes are on the crystal's structure and ground state.", "Without spin–orbit coupling, the gap in r²SCAN+rVV10 of a halide of Tl or Pb is typically about 10% too narrow."], "values": {"mean_charges_e": {"Na": 0.89, "Tl": 0.7, "In": 0.78, "Cl": -0.79}, "mean_basin_volumes_Å3": {"Na": 10.0, "Tl": 30.2, "In": 30.6, "Cl": 33.3}}, "structure": {"cell": {"a": 7.571, "b": 4.251, "c": 7.673, "beta": 108.17}, "sites": [["Na", "1a", 0, 0, 0], ["Tl", "1e", 0.5, 0.5, 0], ["In", "1f", 0, 0.5, 0.5], ["In", "1g", 0.5, 0, 0.5], ["Cl", "2m", 0.2307, 0, 0.7651], ["Cl", "2n", 0.2231, 0.5, 0.2251]], "relaxed_in": "r²SCAN+rVV10", "starting_structure": "a calculated one from the Alexandria database"}, "ground_state": {"method": "r²SCAN+rVV10", "program": "our DFT code", "energy_above_hull_meV_per_atom": 93, "magnetic_order": "none"}, "run_times": {"this_property": ["Our DFT code, r²SCAN+rVV10 single point with Bader charges (8 atoms, 168 k-points): 32 s on 4 vCPUs (Intel Xeon)."]}}